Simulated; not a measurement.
{"formula": "CrFe5", "space_group": "Cmmm", "property": "relaxed structure and formation energy", "method": {"name": "r²SCAN", "program": "dft", "known_error": "On magnetic metals in our tests, it missed measured formation enthalpies by 0.08 eV per atom and volumes by 2% on average. Its competing phases and elements may have used any of our builds. Put on one zero, their energies agreed within 0.13 meV per atom in nine of ten, but about one magnetic run in fifty ended in another state."}, "notes": ["A learned potential took the relaxation's first steps, and DFT finished it. No distortion of lower symmetry was looked for, except any that an order of spins or orbitals brings, so the crystal may be unstable against one.", "The hull is built from a list of measured and predicted phases of these elements, in the same method. Most of those were relaxed by a learned potential and then loosely by DFT, which in a few left the potential's cell as it was.", "In our tests the cohesive energies of 22 transition metals missed by 0.4 eV per atom on average, and a compound carries its elements' errors in proportion.", "The states at the Fermi level are averaged over about 0.1 eV.", "A label such as Fe1 counts that element's sites, in the structure's order.", "The formation energy is relative to antiferromagnetic bcc Cr and ferromagnetic bcc Fe.", "Our list of phases has no other structure of this formula, so none was compared.", "r²SCAN puts the magnetic metals Cr, Fe and Co too low in energy beside many of their compounds, so one that has been made can seem unstable, most of all where that element is among its competing phases. In our tests, the formation energies of CoSb, Co₂P, Zr₂Co, HfCo₂, FeGe, FeSi and Cr₃Si lay about 0.1 to 0.2 eV per atom above measured ones, but those of Pt's alloys with Cr or Fe (CrPt₃, FePt, FePt₃ and Fe₃Pt) lay about as far below.", "r²SCAN can give a metal moments that are too large, or that the real one lacks, and can choose the wrong order."], "caution": "Some of these results are doubtful; see the notes after them.", "values": {"formation_energy_eV_per_atom": 0.068, "energy_above_hull_meV_per_atom": 68, "cohesive_energy_eV_per_atom": 4.4, "band_gap_eV": 0.0, "states_at_fermi_level_per_eV_per_atom": 0.54, "unenhanced_sommerfeld_coefficient_mJ_per_K2_per_mol_of_atoms": 1.28, "density_g_per_cm3": 7.79, "volume_Å3_per_atom": 11.77, "magnetic_order": "ferrimagnetic", "kind_of_order_is_decided_in_this_method": true, "net_moment_μB_per_formula_unit": 10.33, "dimensions_of_bonding": 3, "is_polar": false, "nearest_neighbours_Å": {"Fe–Fe": 2.46, "Cr–Fe": 2.48}, "neighbours": {"Cr": "12 Fe (4 at 2.48, 4 at 2.49 and 4 at 2.85 Å) and 2 Cr at 2.90 Å", "Fe1": "4 Cr at 2.48 Å and 10 Fe (4 at 2.48, 4 at 2.86 and 2 at 2.90 Å)", "Fe2": "12 Fe (6 at 2.46 to 2.48 and 6 at 2.84 to 2.90 Å) and 2 Cr at 2.49 Å", "Fe3": "12 Fe (8 at 2.48, 2 at 2.84 and 2 at 2.90 Å) and 2 Cr at 2.85 Å"}, "lowest_mixture_of_other_formulas": [{"formula": "Fe", "share_of_atoms": 0.833}, {"formula": "Cr", "share_of_atoms": 0.167}], "energy_above_that_mixture_meV_per_atom": 68}, "structure": {"cell": {"a": 2.904, "b": 12.08, "c": 4.025}, "sites": [["Cr", "2a", 0, 0, 0], ["Fe", "2c", 0.5, 0, 0.5], ["Fe", "4i", 0, 0.3323, 0], ["Fe", "4j", 0, 0.1668, 0.5]], "relaxed_in": "r²SCAN", "before_relaxation": {"source": "a calculated one from the Alexandria database", "space_group": "Amm2", "cell": {"a": 3.953, "b": 2.469, "c": 12.953}, "sites": [["Cr", "2a", 0, 0, 0], ["Fe", "2a", 0, 0, 0.3302], ["Fe", "2a", 0, 0, 0.667], ["Fe", "2b", 0.5, 0, 0.1101], ["Fe", "2b", 0.5, 0, 0.4418], ["Fe", "2b", 0.5, 0, 0.7767]]}}, "notes_on_the_results": {"notes": ["The crystal's relaxation moved far from the starting structure.", "The crystal's relaxation began in space group Amm2 with 6 atoms in the primitive cell, and ended within 0.03 Å of the higher symmetry of space group Cmmm."]}, "run_times": {"relaxation_and_ground_state": ["The learned potential PET-OMat, first guess at the structure, which DFT may not use (6 atoms): 8 s on 4 vCPUs (AMD EPYC).", "r²SCAN single point, 2 runs (6 atoms, spin-polarised): 71 s (162 k-points) and 4.0 min (864 k-points, light settings) on 4 vCPUs (Intel Xeon).", "r²SCAN relaxation, 6 runs (spin-polarised): from 15 s (6 atoms, 560 k-points, 4 steps) to 2.6 min (12 atoms, 294 k-points, 18 steps) on 16 vCPUs (Intel Xeon), summing to 7.1 min.", "r²SCAN single point, 29 runs (6 atoms): from 16 s (756 k-points, light settings) to 54 s (756 k-points, spin-polarised, light settings) on 4 vCPUs (Intel Xeon), summing to 19 min.", "r²SCAN single point, 20 runs (12 atoms, spin-polarised): from 9 s to 34 s (both of those: 432 k-points, light settings) on 16 vCPUs, summing to 5.8 min.", "r²SCAN single point with band energies (6 atoms, 1,296 k-points, bands at 491 k-points, spin-polarised): 23 s on 16 vCPUs (Intel Xeon).", "Together these used 5.2 vCPU-hours."]}}